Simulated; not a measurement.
{"molecule": "BH2(OSiMe3)", "what": "How (trimethylsiloxy)borane ionises, takes up an electron and breaks into ions, in the gas", "formula": "C3H11BOSi", "ligands": {"OSiMe3": "trimethylsiloxo"}, "about": "Each species is calculated as one molecule in vacuum, in its lowest form found. Molecules are chosen to fill series, and some have never been made.", "series": ["The ions of MH2(OSiMe3), in the gas", "The ions of B(OSiMe3)X2, in the gas", "The ions of BH2X, in the gas", "Ions by the loss of H from MH2(OSiMe3), in the gas", "Ions by the loss of X from B(OSiMe3)X2, in the gas", "Ions by the loss of H from BH2X, in the gas", "Ions by the loss of OSiMe3 from MH2(OSiMe3), in the gas", "Ions by the loss of OSiMe3 from B(OSiMe3)X2, in the gas", "Ions by the loss of X from BH2X, in the gas"], "method": {"program": "PySCF 2.15.1, with density fitting. Our own code converges most of its orbitals, by direct minimisation, moves the atoms, and does some of its sums in a faster order.", "structures": "Relaxed in ωB97X-D3(BJ) and def2-TZVP (def2-SVP on C and H past 12 atoms), with core potentials beyond Kr, and with diffuse s and p functions for an anion. Differences of its forces gave the harmonic vibrations. Hirshfeld's charges and spins rest on spherical, spin-restricted Hartree–Fock atoms in their ground configurations, with fractional fillings.", "search": "A neutral's shapes, conformers and spins were searched with the learned potential OrbMol-v2, and then with DFT. Each ion was relaxed in its likely spins, first in def2-SVP, from the neutral's structure, from forms that the potential proposed and, with up to 8 atoms, from stretched and bent ones. It's the lowest form that any start reached, even if its bonds changed. Other isomers weren't searched for, and may lie lower.", "energies": "Differences of single points on those structures, with all electrons and scalar relativity (X2C), in x2c-TZVPPall with diffuse s, p and d functions (on H, x2c-TZVPall with a diffuse s). Each electronic state is the lowest found in ωB97X-D3(BJ), and the other methods start from it. Open shells are unrestricted, and so is a singlet where that was found to lower it. The main method is ωB97M-V, whose VV10 term is added after convergence, and B2GP-PLYP is a double hybrid. Each species has the spin that is lowest in ωB97M-V, unless all three other functionals put another lower. PBE0, and r²SCAN more so, tend to spread a hole or an extra electron too widely, which makes such ions too stable. An anion counts only if it holds its electron, in ωB97M-V and at its own structure, since the energy of one that doesn't depends on the basis.", "CCSD(T)": "On BHandHLYP's determinant of the same state, in x2c-QZVPPall with diffuse s to f functions (on H, x2c-TZVPPall with diffuse s and p). The empty orbitals are cut to the natural ones with fillings over about 10⁻⁴, and MP2 adds the rest. The valence is correlated, with the outer core of groups 1 to 12 and the filled d shell of groups 13 and 14. It isn't extrapolated to a complete basis.", "shared_terms": "Every method's value includes the same spin–orbit shift, from two-component X2C with Boettger's screening, in a split-valence basis, with 30% exact and 70% non-collinear Slater exchange, whose spin part is scaled where a transition metal's spin would otherwise change. In tests that scaling itself lowered a state by up to 0.14 eV (2% of an ionisation energy), and which states had it isn't recorded. The shift can also miss much of a degenerate level's lowering, which matters most in small radicals of heavy metals. Adiabatic values and thresholds are for 0 K, with the same unscaled zero-point energies. Vertical ones have none. An affinity is positive where the anion lies below the neutral.", "neutrals_whose_search_was_refined_in_PBE0-D3(BJ)_in_dft": ["BH2(OSiMe3)", "BH2", "OSiMe3"]}, "checks_against_measurements": ["On 58 measured vertical ionisation energies of main-group molecules (all closed-shell, and mostly halides, hydrides and organics), ωB97M-V is off by a mean of 0.14 eV (1.3%), which passes the limit of 3% that was set beforehand, as do its trends. It had no case like this one, so this counts as unchecked.", "On 34 measured adiabatic ionisation energies of main-group molecules (mostly small hydrides, halides and alkyls, and none of Ga, In, Sn or Zn), ωB97M-V is off by a mean of 0.16 eV (1.6%), which passes the limit of 3% that was set beforehand, as do its trends. It had no case like this one, so this counts as unchecked.", "On 16 measured thresholds of dissociative ionisation (of halomethanes, three hydrides and three carbonyls), ωB97M-V is off by a mean of 0.25 eV (2.1%), which passes the limit of 3% that was set beforehand, as do its trends. It had no case like this one, so this counts as unchecked.", "Vertical affinities and the other thresholds have no check of their own."], "check_of_the_search": "120 of these molecules, of up to 25 atoms, were drawn at random and calculated again from other starts, with twice the search. Of 63 main-group ones, 59 kept their ionisation energies and adiabatic affinity within 0.05 eV (about 0.5% of an ionisation energy), and in 1 a value changed by over 0.2 eV or only one search found the ion. Of 57 with a transition metal, 54 kept their ionisation energies and adiabatic affinity within 0.05 eV (about 0.5% of an ionisation energy), and in none a value changed by over 0.2 eV or only one search found the ion.", "check_in_a_second_code": "Psi4 1.11 repeated ωB97M-V's single points for 56 small molecules drawn at random, from its own first guess and with no search for the electronic state. Of 99 adiabatic ionisation energies and affinities, 88 agree within 0.02 eV (about 0.2% of an ionisation energy, or 1% of an affinity), and 9 differ by over 0.1 eV. In 8 of those Psi4's total energies are the higher, as they would be if it stopped in a higher state. The median difference is 0.3 meV. ", "doubts": ["Some of these results are doubtful; see the notes after them."], "ionisation": {"vertical_ionisation_energy": {"eV": {"ωB97M-V": 10.3, "PBE0-D3(BJ)": 9.92, "r²SCAN-D4": 9.64, "B2GP-PLYP-D3(BJ)": 10.35, "CCSD(T)": 10.54}, "agreement": "They agree on its sign, and span 0.90 eV (9% of ωB97M-V's).", "of_which_eV": {"spin–orbit": 0.0}}, "adiabatic_ionisation_energy": {"eV": {"ωB97M-V": 9.54, "PBE0-D3(BJ)": 9.33, "r²SCAN-D4": 9.17, "B2GP-PLYP-D3(BJ)": 9.49, "CCSD(T)": 9.64}, "agreement": "They agree on its sign, and span 0.47 eV (5% of ωB97M-V's).", "of_which_eV": {"zero-point": -0.08, "spin–orbit": 0.0}}, "the_ion's_relaxation_from_the_neutral's_structure_in_ωB97M-V_eV": -0.69, "the_orbital_that_is_emptied_in_ωB97M-V": {"percent_on": {"O 2p": 33, "C 2p": 29, "H 1s": 24, "B 2p": 6}, "rms_radius_Å": 2.0, "without_that_electron_it_is_a": "doublet"}}, "attachment": {"notes": ["At the neutral's structure, BH2(OSiMe3)⁻ isn't bound in these calculations, so no vertical affinity is given.", "No form of BH2(OSiMe3)⁻ was found that holds its electron and lies less than 1 eV above BH2(OSiMe3), in ωB97X-D3(BJ) and without zero-point energy."]}, "breaking": {"a_threshold_is": "The least energy that an electron has to bring, for two parts at rest in their lowest forms. An ion can appear later than that, since no barrier or rate of breaking is calculated, and attachment happens only at the molecule's resonances, which aren't calculated either. A negative threshold means that the step gives out energy. To break a bond into neutrals or an ion pair, an electron usually has to excite the molecule first, which can take several eV more than the energy given. Only the breaks that are listed were calculated, and another, such as one within a ligand or the loss of H2 or HX, may need less.", "breaks": [{"parts": [{"species": "BH(OSiMe3)", "name": "hydrido(trimethylsiloxo)boron", "spins": {"BH(OSiMe3)": "doublet", "BH(OSiMe3)⁺": "singlet", "BH(OSiMe3)⁻": "singlet"}, "in_ωB97M-V_eV": {"adiabatic ionisation energy": 5.49, "adiabatic electron affinity, to BH(OSiMe3)⁻ (rearranged)": 1.32}, "notes": ["BH(OSiMe3)⁻ has 1 stretched or broken Si–O bond (2.89 Å) and 1 new B–Si contact at a bonding distance (2.07 Å).", "In the search's def2-SVP, the lowest form with the neutral's bonds is a triplet 2.7 eV higher, which may not be a minimum."]}, {"species": "H", "name": "hydrogen atom", "spins": {"H": "doublet", "H⁺": "singlet", "H⁻": "singlet"}, "in_ωB97M-V_eV": {"adiabatic ionisation energy": 13.45, "adiabatic electron affinity": 0.76}}], "thresholds": [{"bond dissociation energy at 0 K": "BH2(OSiMe3) → BH(OSiMe3) + H", "eV": {"ωB97M-V": 4.38, "PBE0-D3(BJ)": 4.16, "r²SCAN-D4": 4.13, "B2GP-PLYP-D3(BJ)": 4.27, "CCSD(T)": 4.35}, "agreement": "They agree on its sign, and span 0.25 eV (6% of ωB97M-V's).", "of_which_eV": {"zero-point": -0.31, "spin–orbit": 0.0}}, {"dissociative ionisation": "e⁻ + BH2(OSiMe3) → BH(OSiMe3)⁺ + H + 2 e⁻", "eV": {"ωB97M-V": 9.86, "PBE0-D3(BJ)": 9.86, "r²SCAN-D4": 9.92, "B2GP-PLYP-D3(BJ)": 9.83, "CCSD(T)": 9.97}, "agreement": "They agree on its sign, and span 0.14 eV (1% of ωB97M-V's).", "of_which_eV": {"zero-point": -0.25, "spin–orbit": 0.0}, "dissociation_energy_of_BH2(OSiMe3)⁺_into_these_in_ωB97M-V_eV": 0.33}, {"dissociative ionisation": "e⁻ + BH2(OSiMe3) → BH(OSiMe3) + H⁺ + 2 e⁻", "eV": {"ωB97M-V": 17.83, "PBE0-D3(BJ)": 17.8, "r²SCAN-D4": 17.74, "B2GP-PLYP-D3(BJ)": 17.85, "CCSD(T)": 17.95}, "agreement": "They agree on its sign, and span 0.21 eV (1% of ωB97M-V's).", "of_which_eV": {"zero-point": -0.31, "spin–orbit": 0.0}, "dissociation_energy_of_BH2(OSiMe3)⁺_into_these_in_ωB97M-V_eV": 8.3}, {"dissociative attachment": "e⁻ + BH2(OSiMe3) → BH(OSiMe3)⁻ (rearranged) + H", "eV": {"ωB97M-V": 3.06, "PBE0-D3(BJ)": 2.87, "r²SCAN-D4": 2.93, "B2GP-PLYP-D3(BJ)": 3.04, "CCSD(T)": 3.0}, "agreement": "They agree on its sign, and span 0.19 eV (6% of ωB97M-V's).", "of_which_eV": {"zero-point": -0.35, "spin–orbit": 0.0}}, {"dissociative attachment": "e⁻ + BH2(OSiMe3) → BH(OSiMe3) + H⁻", "eV": {"ωB97M-V": 3.62, "PBE0-D3(BJ)": 3.58, "r²SCAN-D4": 3.45, "B2GP-PLYP-D3(BJ)": 3.76, "CCSD(T)": 3.63}, "agreement": "They agree on its sign, and span 0.31 eV (9% of ωB97M-V's).", "of_which_eV": {"zero-point": -0.31, "spin–orbit": 0.0}}, {"ion pair": "e⁻ + BH2(OSiMe3) → BH(OSiMe3)⁺ + H⁻ + e⁻", "eV": {"ωB97M-V": 9.1, "PBE0-D3(BJ)": 9.28, "r²SCAN-D4": 9.24, "B2GP-PLYP-D3(BJ)": 9.32, "CCSD(T)": 9.25}, "agreement": "They agree on its sign, and span 0.22 eV (2% of ωB97M-V's).", "of_which_eV": {"zero-point": -0.25, "spin–orbit": 0.0}}]}, {"parts": [{"species": "BH2", "name": "boron dihydride", "spins": {"BH2": "doublet", "BH2⁺": "singlet", "BH2⁻": "triplet"}, "in_ωB97M-V_eV": {"adiabatic ionisation energy": 8.16, "adiabatic electron affinity": 0.27}}, {"species": "OSiMe3", "name": "trimethylsiloxyl radical", "spins": {"OSiMe3": "doublet", "OSiMe3⁺": "singlet", "OSiMe3⁻": "singlet"}, "in_ωB97M-V_eV": {"adiabatic ionisation energy, to OSiMe3⁺ (rearranged)": 5.95, "adiabatic electron affinity": 2.89}, "notes": ["OSiMe3⁺ has 1 stretched or broken Si–C bond (2.78 Å) and 1 new C–O contact at a bonding distance (1.45 Å).", "In the search's def2-SVP, the lowest form with the neutral's bonds is a triplet 3.8 eV higher, which may not be a minimum."]}], "thresholds": [{"bond dissociation energy at 0 K": "BH2(OSiMe3) → BH2 + OSiMe3", "eV": {"ωB97M-V": 6.58, "PBE0-D3(BJ)": 6.36, "r²SCAN-D4": 6.23, "B2GP-PLYP-D3(BJ)": 6.54, "CCSD(T)": 6.59}, "agreement": "They agree on its sign, and span 0.36 eV (5% of ωB97M-V's).", "of_which_eV": {"zero-point": -0.27, "spin–orbit": 0.0}}, {"dissociative ionisation": "e⁻ + BH2(OSiMe3) → BH2⁺ + OSiMe3 + 2 e⁻", "eV": {"ωB97M-V": 14.74, "PBE0-D3(BJ)": 14.79, "r²SCAN-D4": 14.78, "B2GP-PLYP-D3(BJ)": 14.74, "CCSD(T)": 14.8}, "agreement": "They agree on its sign, and span 0.06 eV (0% of ωB97M-V's).", "of_which_eV": {"zero-point": -0.19, "spin–orbit": 0.0}, "dissociation_energy_of_BH2(OSiMe3)⁺_into_these_in_ωB97M-V_eV": 5.2}, {"dissociative ionisation": "e⁻ + BH2(OSiMe3) → BH2 + OSiMe3⁺ (rearranged) + 2 e⁻", "eV": {"ωB97M-V": 12.53, "PBE0-D3(BJ)": 12.4, "r²SCAN-D4": 12.37, "B2GP-PLYP-D3(BJ)": 12.43, "CCSD(T)": 12.59}, "agreement": "They agree on its sign, and span 0.22 eV (2% of ωB97M-V's).", "of_which_eV": {"zero-point": -0.17, "spin–orbit": 0.0}, "dissociation_energy_of_BH2(OSiMe3)⁺_into_these_in_ωB97M-V_eV": 2.99}, {"dissociative attachment": "e⁻ + BH2(OSiMe3) → BH2⁻ + OSiMe3", "eV": {"ωB97M-V": 6.31, "PBE0-D3(BJ)": 5.96, "r²SCAN-D4": 5.75, "B2GP-PLYP-D3(BJ)": 6.39, "CCSD(T)": 6.33}, "agreement": "They agree on its sign, and span 0.64 eV (10% of ωB97M-V's).", "of_which_eV": {"zero-point": -0.29, "spin–orbit": 0.0}}, {"dissociative attachment": "e⁻ + BH2(OSiMe3) → BH2 + OSiMe3⁻", "eV": {"ωB97M-V": 3.68, "PBE0-D3(BJ)": 3.63, "r²SCAN-D4": 3.46, "B2GP-PLYP-D3(BJ)": 3.57, "CCSD(T)": 3.54}, "agreement": "They agree on its sign, and span 0.22 eV (6% of ωB97M-V's).", "of_which_eV": {"zero-point": -0.29, "spin–orbit": 0.0}}, {"ion pair": "e⁻ + BH2(OSiMe3) → BH2⁺ + OSiMe3⁻ + e⁻", "eV": {"ωB97M-V": 11.84, "PBE0-D3(BJ)": 12.05, "r²SCAN-D4": 12.01, "B2GP-PLYP-D3(BJ)": 11.78, "CCSD(T)": 11.75}, "agreement": "They agree on its sign, and span 0.30 eV (3% of ωB97M-V's).", "of_which_eV": {"zero-point": -0.21, "spin–orbit": 0.0}}]}], "notes": ["In ωB97M-V the lowest dissociative ionisation here is e⁻ + BH2(OSiMe3) → BH(OSiMe3)⁺ + H + 2 e⁻, at 9.86 eV. It's the lowest in the other methods too.", "In ωB97M-V the lowest dissociative attachment here is e⁻ + BH2(OSiMe3) → BH(OSiMe3)⁻ (rearranged) + H, at 3.06 eV. It's the lowest in the other methods too.", "Of the thresholds given, the lowest whose ion keeps its own bonds is e⁻ + BH2(OSiMe3) → BH(OSiMe3) + H⁻, at 3.62 eV."]}, "structures": [{"species": "BH2(OSiMe3)", "spin": "singlet", "in_ωB97X-D3(BJ)": {"parts": [{"part": "B", "count": 1, "Hirshfeld_charge_e": 0.2}, {"part": "H", "count": 2, "distances_Å": {"B–H": 1.204}, "Hirshfeld_charge_e": -0.07}, {"part": "OSiMe3", "count": 1, "distances_Å": {"B–O": 1.344}, "Hirshfeld_charge_e": -0.06}], "angles_degrees": {"H–B–H": [121], "H–B–O": [118, 121]}, "zero_point_energy_eV": 3.744, "atoms_Å": "B 0.000 0.000 0.000; H -0.393 0.947 -0.632; H 0.753 -0.806 -0.493; C -1.778 -1.988 2.940; Si -0.124 -1.275 2.470; C 0.642 -0.353 3.894; C 1.021 -2.604 1.841; O -0.418 -0.141 1.270; H -2.244 -2.505 2.086; H -2.466 -1.197 3.275; H -1.671 -2.717 3.760; H 1.606 0.094 3.603; H 0.826 -1.030 4.744; H -0.019 0.457 4.239; H 1.205 -3.344 2.637; H 1.994 -2.189 1.534; H 0.592 -3.135 0.978"}}, {"species": "BH2(OSiMe3)⁺", "spin": "doublet", "⟨S²⟩_in_ωB97M-V": 0.75, "starts_relaxed": {"by the learned potential": 26, "by DFT": 3}, "in_ωB97X-D3(BJ)": {"parts": [{"part": "B", "count": 1, "Hirshfeld_charge_e": 0.28, "Hirshfeld_spin": 0.01}, {"part": "H", "count": 2, "distances_Å": {"B–H": 1.192}, "Hirshfeld_charge_e": -0.03, "Hirshfeld_spin": 0.01}, {"part": "OSiMe3", "count": 1, "distances_Å": {"B–O": 1.368}, "Hirshfeld_charge_e": 0.78, "Hirshfeld_spin": 0.98}], "angles_degrees": {"H–B–H": [125], "H–B–O": [117, 118]}, "zero_point_energy_eV": 3.662, "atoms_Å": "B 0.000 0.000 0.000; H -0.457 -0.943 0.569; H -0.185 1.142 0.314; C 0.945 -0.229 -3.977; Si 1.737 0.057 -2.349; C 3.508 -0.326 -2.080; C 1.709 2.222 -2.199; O 0.793 -0.234 -1.090; H 0.876 -1.321 -4.128; H -0.071 0.188 -4.024; H 1.554 0.190 -4.793; H 3.619 -1.425 -2.100; H 3.869 0.037 -1.107; H 4.131 0.093 -2.885; H 0.635 2.414 -2.310; H 2.139 2.357 -1.199; H 2.353 2.442 -3.061"}}], "notes_on_the_results": {"doubts": ["The singlet of BH2⁻ lies too close to its triplet to be sure of its spin."]}, "run_times": ["ωB97X-D3(BJ) relaxations of a neutral species, with its vibrations, and its single points in four functionals and with spin–orbit coupling, and its ions at that structure, its Hartree–Fock orbitals and its dipole in small fields, in PySCF, 2 runs (16 to 17 atoms): 416 to 707 s each on 8 vCPUs (AMD EPYC).", "CCSD(T) in a quadruple-zeta basis, in PySCF, 8 runs (16 to 17 atoms): 196 to 2,270 s each on 16 vCPUs (AMD EPYC, Intel Xeon).", "search over the ions' shapes, conformers and spins, with the learned potential OrbMol-v2, 4 runs (3 to 17 atoms): 17 to 112 s each on 4 vCPUs (AMD EPYC).", "ωB97X-D3(BJ) relaxations of a cation, with its vibrations, and its single points in four functionals and with spin–orbit coupling, in PySCF, 2 runs (16 to 17 atoms): 373 to 670 s each on 8 vCPUs (AMD EPYC, Intel Xeon).", "ωB97X-D3(BJ) relaxations of an anion, in PySCF (17 atoms): 435 s on 8 vCPUs (AMD EPYC).", "search over shapes, conformers and spins, with the learned potential OrbMol-v2 (16 atoms): 37 s on 4 vCPUs (AMD EPYC).", "ωB97X-D3(BJ) relaxations of an anion, with its vibrations, and its single points in four functionals and with spin–orbit coupling, in PySCF (16 atoms): 707 s on 8 vCPUs (AMD EPYC).", "ωB97X-D3(BJ) relaxations of a neutral species, with its vibrations, and its single points in four functionals and with spin–orbit coupling, and its ions at that structure, its Hartree–Fock orbitals and its dipole in small fields, in PySCF, 3 runs (1 to 14 atoms): 6 to 1,105 s each on 4 vCPUs (AMD EPYC).", "CCSD(T) in a quadruple-zeta basis, in PySCF, 6 runs (1 to 3 atoms): 4 to 11 s each on 4 vCPUs (AMD EPYC).", "ωB97X-D3(BJ) relaxations of a cation, with its vibrations, and its single points in four functionals and with spin–orbit coupling, in PySCF, 3 runs (1 to 14 atoms): 4 to 470 s each on 4 vCPUs (AMD EPYC, Intel Xeon).", "ωB97X-D3(BJ) relaxations of an anion, with its vibrations, and its single points in four functionals and with spin–orbit coupling, in PySCF, 3 runs (1 to 14 atoms): 4 to 505 s each on 4 vCPUs (AMD EPYC).", "CCSD(T) in a quadruple-zeta basis, in PySCF, 6 runs (14 atoms): 112 to 864 s each on 8 vCPUs (AMD EPYC)."]}